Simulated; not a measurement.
{"formula": "Cs2ZrGe2O7", "space_group": "C2/c", "property": "relaxed structure and formation energy", "method": {"name": "r²SCAN", "program": "dft", "known_error": "On oxides and halides in our tests, it missed measured formation enthalpies by 0.07 eV per atom and volumes by 1% on average. Its competing phases and elements may have used any of our builds. Put on one zero, their energies agreed within 0.13 meV per atom in nine of ten, but about one magnetic run in fifty ended in another state."}, "notes": ["A learned potential took the relaxation's first steps, and DFT finished it. No distortion of lower symmetry was looked for, except any that an order of spins or orbitals brings, so the crystal may be unstable against one.", "The hull is built from a list of measured and predicted phases of these elements, in the same method. Most of those were relaxed by a learned potential and then loosely by DFT, which in a few left the potential's cell as it was.", "In our tests the cohesive energies of 22 transition metals missed by 0.4 eV per atom on average, and a compound carries its elements' errors in proportion.", "A label such as O1 counts that element's sites, in the structure's order.", "The formation energy is relative to bcc Cs, ω-Zr (lower in r²SCAN than its usual form), diamond Ge and O₂ molecules.", "Our list of phases has no other structure of this formula, so none was compared.", "The gap in r²SCAN is typically 20 to 30% too narrow, by our tests."], "values": {"formation_energy_eV_per_atom": -2.403, "energy_above_hull_meV_per_atom": 0, "cohesive_energy_eV_per_atom": 5.29, "band_gap_eV": 4.68, "gap_is_direct": true, "least_direct_gap_eV": 4.68, "density_g_per_cm3": 5.17, "volume_Å3_per_atom": 16.45, "magnetic_order": "none", "dimensions_of_bonding": 3, "is_polar": false, "nearest_neighbours_Å": {"Ge–O": 1.74, "Zr–O": 2.08, "Cs–O": 3.06}, "neighbours": {"Cs": "11 O at 3.06 to 3.55 Å and 3 Ge (1 at 3.45, 1 at 3.47 and 1 at 3.50 Å) [2 more O at 3.83 to 3.94 Å]", "Zr": "6 O (2 at 2.08, 2 at 2.10 and 2 at 2.12 Å) [ZrO₆ octahedron]", "Ge": "4 O (3 at 1.74 and 1 at 1.78 Å) [GeO₄ tetrahedron, angles 101 to 115°]", "O1": "2 Ge at 1.78 Å (150° apart) and 4 Cs (2 at 3.14 and 2 at 3.50 Å)", "O2, O3 and O4": "1 Ge at 1.74 Å, 1 Zr at 2.08 to 2.12 Å (Ge–O–Zr 142 to 177°) and 3 Cs at 3.06 to 3.55 Å"}, "shortest_distances_of_other_pairs_Å": {"Ge–Ge": 3.45, "Zr–Ge": 3.66, "Cs–Cs": 3.8}, "lowest_mixture_of_other_formulas": [{"formula": "Cs2ZrGe3O9", "space_group": "P6_3/m", "share_of_atoms": 0.625, "formation_energy_eV_per_atom": -2.326, "structure_is_by_analogy": true}, {"formula": "Cs2GeO3", "space_group": "P2_1/c", "share_of_atoms": 0.25, "formation_energy_eV_per_atom": -1.891, "structure_is_from": "the Materials Project"}, {"formula": "ZrO2", "space_group": "P2_1/c", "share_of_atoms": 0.125, "formation_energy_eV_per_atom": -3.742, "structure_is_from": "the Materials Project"}], "energy_above_that_mixture_meV_per_atom": -9}, "structure": {"cell": {"a": 10.17, "b": 5.84, "c": 13.755, "beta": 104.86}, "sites": [["Cs", "8f", 0.1479, 0.2266, 0.6805], ["Zr", "4c", 0.25, 0.25, 0], ["Ge", "8f", 0.0412, 0.2681, 0.3797], ["O", "4e", 0, 0.1902, 0.25], ["O", "8f", 0.1158, 0.2879, 0.0921], ["O", "8f", 0.1264, 0.4704, 0.8917], ["O", "8f", 0.1399, 0.036, 0.4342]], "relaxed_in": "r²SCAN", "before_relaxation": {"source": "a guess, made by putting other elements into another crystal's structure, and relaxing or resizing it with learned potentials", "space_group": "C2/c", "cell": {"a": 10.167, "b": 5.841, "c": 13.741, "beta": 104.76}, "sites": [["Cs", "8f", 0.1486, 0.2282, 0.6816], ["Zr", "4c", 0.25, 0.25, 0], ["Ge", "8f", 0.041, 0.2681, 0.3797], ["O", "4e", 0, 0.1893, 0.25], ["O", "8f", 0.1168, 0.2885, 0.0927], ["O", "8f", 0.1255, 0.4696, 0.8912], ["O", "8f", 0.1401, 0.0367, 0.435]]}}, "notes_on_the_results": {"notes": ["Through its 6 O, Zr shares corners with 6 Ge. Through its 4 O, Ge shares corners with 3 Zr and 1 Ge (Ge–O–Ge 150°). That count leaves out Cs.", "The relaxed crystal is itself among the listed phases, one built by analogy with a form of K₂ZrGe₂O₇.", "No moments survive from a start with parallel spins.", "The band gap is direct, at Γ."]}, "run_times": {"relaxation_and_ground_state": ["The learned potential PET-MAD, first guess at the structure, which DFT may not use (24 atoms): 21 s on 4 vCPUs (AMD EPYC).", "r²SCAN single point, 2 runs (24 atoms): 12 s (30 k-points, spin-polarised) and 22 s (120 k-points) on 16 vCPUs (Intel Xeon).", "r²SCAN relaxation (24 atoms, 30 k-points, 5 steps): 10 s on 16 vCPUs (Intel Xeon).", "r²SCAN single point with band energies (24 atoms, 30 k-points, bands at 64 k-points): 10 s on 16 vCPUs (Intel Xeon).", "r²SCAN single point with band energies (24 atoms, 30 k-points, bands at 5 k-points): 10 s on 4 vCPUs (AMD EPYC).", "Together these used 16 vCPU-minutes."]}}